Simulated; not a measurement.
{"what": "The passage of one Nb atom through monolayer 1H-MoS₂ with Nb in place of one Mo.", "series": ["Metals through monolayer 1H-MoS₂ with Nb in place of one Mo (the metal changes)", "Nb through openings in monolayer 1H-MoS₂ (the opening changes)"], "method": "Plane-wave PAW DFT in our DFT code, with a smooth cutoff about 450 eV, Gaussian smearing of 0.01 eV, a dipole correction and a search for lower electronic states at each minimum and top. Structures, and every value that names no other method, are from r²SCAN+rVV10 on Γ alone, at its own lattice constant. The values of HSE06+rVV10, rev-vdW-DF2, RPBE are single points at those structures, and not their own minima or saddles. HSE06's rVV10 has our DFT code's own fitted damping. RPBE has no dispersion. Each value under energies includes the change that r²SCAN+rVV10 gave on a Γ-centred 3×3 k-mesh. The periodic cell is neutral, with one guest, and the sheet free-standing, with no substrate, metal film or field. Energies are static, with no zero-point or thermal terms, and with collinear spin and no spin–orbit coupling.", "search": "The learned potential PET-MAD-S 1.6 proposed the structures: it dropped the atom on up to ten spots of each face (or of one, where they're alike) and put it at 16 random places in the sheet, all within 2.4 Å of the defect's middle, and relaxed 14 ways through, of which 3 had their minima relaxed in DFT. The minima and tops given here were then relaxed in r²SCAN+rVV10, with every atom free and the cell fixed, the tops by a climbing elastic band. The atom was also dropped into the widest channel in r²SCAN+rVV10 itself. The path is the lowest over all those hops, which may be joined through copies by symmetry. Hops that looked far lower than the highest weren't climbed. No path was tried on which the atom stays behind in place of one of the sheet's, so a lower route may exist. The landings and the path were chosen on the coarser k-mesh. In choosing the deepest minimum, one more within 0.15 eV of the lowest was also compared on the finer one.", "lab_check": "The barriers are unchecked, as we found no measured one for a metal's passage through a known opening. Against related measurements, mostly on supported sheets or bulk crystals, r²SCAN+rVV10 missed two of our marks. Taking a top under the free atom's energy plus 0.3 eV as passable, it gave 4 of 5 reported outcomes (3 of them inferred with DFT's help), but not the only one that was blocked, Au at bilayer silica. For K on graphene it gave a binding 46% (0.46 eV) stronger, and a height just over 7% lower, than those on graphite, against marks of 25% and 7%. It met our marks on 6 bond lengths in graphene's holes (1.2% off on average; 4 are EXAFS fits of N-doped carbon powders) and on adatoms' sites and magnetism (5 of 6 right, but not Co's site).", "known_errors": "The search can miss a lower path or minimum. A second one, with other random starts and twice the effort, moved 5 of 58 random cases' barriers by over 0.1 eV: one down by 0.4 eV (53%), and four up by 8 to 14%. Another learned potential led DFT to a barrier over 0.1 eV lower in 2 of 27 (by 4 to 5%), and to such a deeper minimum in 1 of 28 (by 7% of its binding). Cells about twice as large moved 10 barriers by 0.05 eV on average (1.5% of their mean, but 45% of the smallest), and their binding energies by up to 7%, though the cases that depend most on the k-mesh weren't among them. In 4 cases VASP, on the same structures, differed by up to 0.02 eV in the barrier (at most 8%) and up to 0.13 eV in the binding energy (29% of that one).", "definitions": "A minimum counts if the guest has pulled none of the sheet's atoms from its place and lies within 3.2 Å of the defect's axis, or else only where no other was found. A landing is the lowest such one that an atom dropped from that side relaxed into, which can lie within the sheet, or at which the proposed paths stopped at over 2.1 Å from the middle on that side, if the way from there has the same top. A barrier is the path's top over that landing, so it leaves out the energy to get away again afterwards. The binding energy is the free atom's and the empty sheet's, less that of the deepest minimum that counts, which needn't lie on the path. A height is over the sheet's middle plane, as that lies about the atom. The solid metal is bcc Nb.", "empty_sheet": {"cell": "Mo26S54Nb1", "unstrained_lattice_constant_A": 3.172, "faces_are_alike": true, "widest_straight_channel_radius_to_the_nuclei_A": 1.82, "cell_moment_muB": {"r²SCAN+rVV10": 1.0, "HSE06+rVV10": 1.0, "rev-vdW-DF2": 1.0, "RPBE": 1.0}, "highest_filled_and_lowest_empty_level_from_the_upper_vacuum_eV": {"r²SCAN+rVV10": [-6.12, -5.98], "HSE06+rVV10": [-6.37, -6.03]}, "about": "This is the lowest form that was found from starts near the plain cut. One whose atoms have hopped to other sites could be lower.", "largest_move_as_the_opening_relaxed_A": 0.05}, "free_atom_moment_muB": {"r²SCAN+rVV10": 5.0, "HSE06+rVV10": 5.0, "rev-vdW-DF2": 5.0, "RPBE": 5.0}, "outcome": "A trap lies on the path, out of which the atom has to climb about 3.3 eV in r²SCAN+rVV10, more than the barrier from above. In r²SCAN+rVV10 the cell's moment is 4 μB at the upper landing and 0 at the top, so the barrier assumes that the spin changes freely on the way.", "energies": {"barrier_from_above_eV": {"r²SCAN+rVV10": 2.72, "HSE06+rVV10": 2.41, "rev-vdW-DF2": 2.31, "RPBE": 2.72}, "binding_energy_eV": {"r²SCAN+rVV10": 3.93, "HSE06+rVV10": 4.16, "rev-vdW-DF2": 4.17, "RPBE": 3.4}, "top_over_the_free_atom_eV": {"r²SCAN+rVV10": -1.21, "HSE06+rVV10": -1.74, "rev-vdW-DF2": -1.86, "RPBE": -0.68}, "deepest_minimum_over_the_solid_metal_eV": {"r²SCAN+rVV10": 2.83}, "top_over_the_solid_metal_eV": {"r²SCAN+rVV10": 5.56}, "deepest_minimum_over_an_adatom_on_the_perfect_sheet_eV": {"r²SCAN+rVV10": -1.27, "HSE06+rVV10": -1.47, "rev-vdW-DF2": -1.2, "RPBE": -1.25}, "top_over_an_adatom_on_the_perfect_sheet_eV": {"r²SCAN+rVV10": 1.45, "HSE06+rVV10": 0.95, "rev-vdW-DF2": 1.11, "RPBE": 1.48}}, "agreement": {"barrier_from_above": "The 4 functionals span 0.41 eV (15% of r²SCAN+rVV10's value), and agree on the sign.", "binding_energy": "The 4 functionals span 0.77 eV (20% of r²SCAN+rVV10's value), and agree on the sign.", "top_over_the_free_atom": "The 4 functionals span 1.18 eV (98% of r²SCAN+rVV10's value), and agree on the sign."}, "landing_from_above": {"height_A": 3.04, "nearest_neighbours_A": {"S": [2.41, 2.42, 2.43], "Nb": [3.05]}, "guest_hirshfeld_moment_muB": 2.68, "guest_bader_charge_e": 1.11, "largest_move_of_a_sheet_atom_A": 0.11, "cell_moment_muB": {"r²SCAN+rVV10": 4.0, "HSE06+rVV10": 4.0, "rev-vdW-DF2": 4.0, "RPBE": 4.0}, "highest_filled_and_lowest_empty_level_from_the_upper_vacuum_eV": {"r²SCAN+rVV10": [-4.35, -4.05], "HSE06+rVV10": [-4.56, -3.78]}}, "top_of_the_path": {"height_A": 0.71, "nearest_neighbours_A": {"S": [2.26, 2.36, 2.49, 2.53], "Mo": [2.48, 2.8, 3.35], "Nb": [2.87]}, "guest_hirshfeld_moment_muB": 0.0, "guest_bader_charge_e": 1.44, "sheet_bonds_opened": ["Mo–Nb from 3.20 to 4.73 Å", "Mo–S from 2.40 to 4.71 Å", "Mo–S from 2.40 to 3.53 Å"], "sheet_bonds_made": ["Mo–S from 3.96 to 2.52 Å", "Mo–S from 3.96 to 2.61 Å"], "largest_move_of_a_sheet_atom_A": 1.51, "cell_moment_muB": {"r²SCAN+rVV10": 0.0, "HSE06+rVV10": 0.0, "rev-vdW-DF2": 0.0, "RPBE": 0.0}, "highest_filled_and_lowest_empty_level_from_the_upper_vacuum_eV": {"r²SCAN+rVV10": [-5.62, -4.78], "HSE06+rVV10": [-5.99, -4.64]}, "energy_of_bending_the_sheet_alone_eV": 7.41}, "lower_minimum_with_an_atom_of_the_sheet_out_of_its_place": {"under_the_deepest_that_counts_eV": 1.0, "height_A": 2.06, "from_the_axis_A": 2.79, "nearest_neighbours_A": {"S": [2.18, 2.49, 2.49], "Mo": [2.66, 2.67], "Nb": [3.27]}, "sheet_bonds_opened": ["Nb–S from 2.45 to 3.00 Å", "Mo–S from 2.40 to 4.05 Å", "Mo–S from 2.40 to 4.05 Å"]}, "path": {"about": "From above to below, in r²SCAN+rVV10, without the finer mesh. Energies count from the landing from above, and the images' include the smearing's entropy.", "steps": [{"minimum_eV": 0.0, "height_A": 3.04, "nearest_neighbours_A": {"S": [2.41, 2.42, 2.43], "Nb": [3.05]}}, {"hop": "not climbed, as it looked far lower than the highest"}, {"minimum_eV": 0.4, "height_A": 2.58, "nearest_neighbours_A": {"S": [2.25, 2.27, 2.27], "Mo": [3.16, 3.16], "Nb": [3.19]}}, {"hop": "climbed", "top_eV": 2.66, "images_height_A": [2.58, 2.33, 2.09, 1.84, 1.28, 1.23, 1.2, 0.71, 0.0], "images_eV": [0.4, 0.64, -0.56, -0.4, 1.45, 1.58, 1.67, 2.66, 1.85], "images_cell_moment_muB": [2.0, 2.0, 0.0, 0.0, 0.0, 0.0, 0.0, 0.0, 0.0], "its_dips_relaxed": [{"minimum_eV": -0.64, "height_A": 2.16, "nearest_neighbours_A": {"S": [2.16, 2.49, 2.5], "Mo": [2.72], "Nb": [2.76]}}]}, {"minimum_eV": 1.85, "height_A": 0.0, "nearest_neighbours_A": {"S": [2.33, 2.33, 2.73, 2.73, 2.73, 2.74], "Mo": [2.39, 2.83, 3.26, 3.28], "Nb": [2.84]}}, {"hop": "a copy of another by symmetry", "top_eV": 2.66, "images_height_A": [-0.0, -0.71, -1.2, -1.23, -1.28, -1.84, -2.09, -2.33, -2.58], "images_eV": [1.85, 2.66, 1.67, 1.58, 1.45, -0.4, -0.56, 0.64, 0.4], "images_cell_moment_muB": [0.0, 0.0, 0.0, 0.0, 0.0, 0.0, 0.0, 2.0, 2.0], "its_dips_relaxed": [{"minimum_eV": -0.64, "height_A": -2.16, "nearest_neighbours_A": {"S": [2.16, 2.49, 2.5], "Mo": [2.72], "Nb": [2.76]}}]}, {"minimum_eV": 0.4, "height_A": -2.58, "nearest_neighbours_A": {"S": [2.25, 2.27, 2.27], "Mo": [3.16, 3.16], "Nb": [3.19]}}, {"hop": "not climbed, as it looked far lower than the highest"}, {"minimum_eV": 0.0, "height_A": -3.04, "nearest_neighbours_A": {"S": [2.41, 2.42, 2.43], "Nb": [3.05]}}], "crosses_this_far_from_the_axis_A": 2.7, "higher_paths_tops_eV": [3.36, 3.7]}, "structures": {"about": "Cartesian positions in Å, from r²SCAN+rVV10, of the guest and of 24 of the sheet's atoms about its way.", "cell": [[14.276, 8.242, 0.0], [-14.276, 8.242, 0.0], [0.0, 0.0, 17.0]], "empty": ["Mo 3.20 -0.01 0.00", "S -3.17 1.83 1.55", "S -3.17 1.83 -1.55", "Nb 0.00 0.00 0.00", "S 1.63 -0.94 1.56", "S 1.63 -0.94 -1.56", "Mo -1.59 2.78 0.00", "S 0.00 1.88 1.56", "S 0.00 1.88 -1.56", "Mo 1.59 2.78 0.00", "Mo 0.00 -5.49 0.00", "Mo -1.61 -2.77 0.00", "S 0.00 -3.66 1.55", "S 0.00 -3.66 -1.55", "Mo 1.61 -2.77 0.00", "S 3.19 -3.68 1.55", "Mo -4.78 -2.76 0.00", "S -3.19 -3.68 1.55", "S -3.19 -3.68 -1.55", "S -4.78 -0.92 1.55", "S -4.78 -0.92 -1.55", "Mo -3.20 -0.01 0.00", "S -1.63 -0.94 1.56", "S -1.63 -0.94 -1.56"], "landing_from_above": ["Nb -0.01 -0.04 3.08", "Mo 3.22 0.02 0.00", "S -3.20 1.83 1.57", "S -3.18 1.84 -1.55", "Nb 0.00 -0.01 0.03", "S 1.70 -0.96 1.64", "S 1.61 -0.93 -1.54", "Mo -1.62 2.75 0.02", "S 0.01 1.93 1.65", "S 0.00 1.85 -1.53", "Mo 1.62 2.76 0.02", "Mo 0.00 -5.50 0.01", "Mo -1.61 -2.77 0.02", "S 0.00 -3.67 1.57", "S 0.00 -3.66 -1.54", "Mo 1.60 -2.77 0.02", "S 3.20 -3.69 1.56", "Mo -4.77 -2.75 -0.01", "S -3.20 -3.69 1.56", "S -3.17 -3.67 -1.56", "S -4.80 -0.92 1.55", "S -4.77 -0.92 -1.57", "Mo -3.22 0.01 0.00", "S -1.71 -0.96 1.64", "S -1.62 -0.93 -1.54"], "top_of_the_path": ["Nb -1.66 -2.03 0.87", "Mo 3.19 0.01 0.04", "S -3.24 2.05 1.69", "S -3.17 1.88 -1.45", "Nb 0.09 0.15 0.23", "S 1.72 -0.93 1.66", "S 1.55 -0.86 -1.48", "Mo -1.60 2.83 0.09", "S 0.05 2.07 1.71", "S -0.02 1.90 -1.47", "Mo 1.59 2.83 0.04", "Mo 0.39 -5.68 -0.15", "Mo -1.56 -4.26 -0.21", "S 0.08 -3.71 1.57", "S 0.21 -3.78 -1.70", "Mo 1.63 -2.73 0.01", "S 3.22 -3.70 1.53", "Mo -4.83 -2.71 0.01", "S -3.30 -3.78 1.54", "S -3.36 -3.73 -1.67", "S -4.86 -0.91 1.65", "S -4.71 -0.83 -1.45", "Mo -3.27 0.17 0.22", "S -1.60 -0.30 2.32", "S -1.62 -0.87 -1.18"]}, "run_times": ["relaxation with r²SCAN+rVV10 in our DFT code (3 atoms): 6 s on 8 vCPUs (AMD EPYC).", "starting structures, relaxed by the learned potential PET-MAD-S 1.6 (81 atoms): 45 s on 4 vCPUs (AMD EPYC).", "r²SCAN+rVV10 relaxations in our DFT code, with searches for lower electronic states, 18 runs (81 to 82 atoms): 160 to 2,322 s each on 16 vCPUs (AMD EPYC, AMD EPYC 9755, Intel Xeon).", "a search for resting places and paths, by the learned potential PET-MAD-S 1.6 (82 atoms): 2,344 s on 8 vCPUs (AMD EPYC).", "r²SCAN+rVV10 climbing elastic band in our DFT code, with a search for lower electronic states at its top, 5 runs (82 atoms): 630 to 4,329 s each on 16 vCPUs (AMD EPYC, Intel Xeon).", "single points in our DFT code, with searches for lower electronic states, by r²SCAN+rVV10, rev-vdW-DF2, RPBE, 5 runs (1 to 82 atoms): 61 to 2,950 s each on 16 vCPUs (AMD EPYC, Intel Xeon, Intel Xeon Platinum 8259CL).", "HSE06+rVV10 single point in our DFT code, started from r²SCAN+rVV10's, with searches for lower electronic states, 2 runs (82 atoms): 34 to 79 s each on one H100.", "single points in our DFT code, with searches for lower electronic states, by r²SCAN+rVV10 (81 atoms): 695 s on 16 vCPUs (AMD EPYC 9755).", "HSE06+rVV10 single point in our DFT code, started from r²SCAN+rVV10's, with searches for lower electronic states, 2 runs (1 to 81 atoms): 25 to 78 s each on one H200.", "r²SCAN+rVV10 relaxation of the solid metal in our DFT code (1 atoms): 9 s on 8 vCPUs (AMD EPYC)."]}